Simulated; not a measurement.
{"material": "amorphous P₀.₈Hf₀.₂O₂.₄ on GaN", "family": "amorphous insulators on GaN and silicon carbide", "design": {"channel": "GaN", "host": "P", "guest": "Hf", "share": 0.2, "nitrogen": 0}, "what": "one periodic stack of amorphous P₀.₈Hf₀.₂O₂.₄ and GaN(0001), with two interfaces", "formula": "Ga120Hf7H18N120O93P28", "method": "Quenched from the melt with the learned potential PET-MAD, and partly relaxed in r²SCAN with the channel's inner planes held. The barriers use this stack's line-up, HSE06 edges for the channel, and dielectric-dependent PBE0 edges for the vibrating glass. The channel is two mirrored halves, whose backs are capped with hydrogen and face each other across a gap.", "check_against_measurements": {"summary": "Barriers for holes were compared with 18 photoemission values from three groups, mostly of simple oxides on GaN. A change of insulator within one group's values was 0.63 eV off, against 1.03 eV for predicting no change, but among the metal oxides alone it was hardly better than predicting no change. Barriers for electrons failed the same check (1.6 eV off, no better than no change), and oxynitrides, the interface's own dipole and the other properties are unchecked.", "properties": {"barrier for holes": {"bar": "missed, with an error in a change of 0.63 eV, where 0.5 was allowed and predicting no change gives 1.03", "least_change_taken_as_resolved": "0.65 eV"}}, "failed": {"barrier for electrons": "an error in a change of 1.63 eV, against a bar of 0.50 and 1.60 for predicting no change"}}, "known_limit": "Against 12 measured cases on GaN and SiC, ten of this method's conduction edges were within about 0.8 eV, as often high as low. MgO's was about 3 eV too low, and that of an oxide of Al and Ti 1.5 eV too high. So a change in the barrier for electrons between insulators was no better than predicting none.", "caveats": ["By our own rule, a cell is partly crystallised if its cations' strongest Bragg peak is over half a perfect crystal's. Glassy ones have 0.15 to 0.4 of it, and some lie between.", "The hybrid's gaps of these glasses can miss those of real films by about 2 eV either way. Silica's is 9.9 eV against a measured 8.9 (Afanas'ev and Stesmans, 2000), and MgO's barriers on GaN are 2.3 eV for holes and 0.1 for electrons, against a measured 1.2 and 2.8 (Supardan and colleagues, 2019)."], "quench_ps": 14.1, "partly_crystallised": false, "strongest_bragg_peak_of_the_cations": 0.27, "barriers_ev": {"electrons": 4.939, "holes": 1.002}, "r2scan_gap_at_one_k_point_ev": 0.844, "largest_force_left_ev_angstrom": 0.308, "structure_from_learned_potential": {"lattice_angstrom": [[9.567, 5.524, 0.0], [-9.567, 5.524, 0.0], [0.0, 0.0, 48.078]], "sites_fractional": [["Ga", 0.9989, 0.5039, 0.5823], ["Ga", 0.1666, 0.837, 0.5763], ["Ga", 0.9963, 0.0028, 0.5848], ["Ga", 0.1688, 0.3396, 0.5818], ["Ga", 0.3357, 0.6688, 0.5818], ["Ga", 0.3308, 0.1601, 0.5828], ["Ga", 0.5024, 0.5018, 0.5809], ["Ga", 0.6728, 0.8349, 0.5831], ["Ga", 0.503, 0.0026, 0.5827], ["Ga", 0.6667, 0.3319, 0.5869], ["Ga", 0.8316, 0.6675, 0.5824], ["Ga", 0.8415, 0.1766, 0.5863], ["N", 0.168, 0.6693, 0.5699], ["N", 0.3368, 0.9987, 0.568], ["N", 0.166, 0.1673, 0.5716], ["N", 0.3358, 0.504, 0.5693], ["N", 0.5042, 0.8358, 0.5712], ["N", 0.496, 0.3284, 0.5701], ["N", 0.6677, 0.6685, 0.5684], ["N", 0.8339, 0.0056, 0.5701], ["N", 0.6685, 0.1675, 0.5712], ["N", 0.829, 0.4996, 0.5708], ["N", 0.9999, 0.8359, 0.5693], ["N", 0.0019, 0.3399, 0.5695], ["Ga", 0.1664, 0.6654, 0.5285], ["Ga", 0.3355, 0.0013, 0.5279], ["Ga", 0.1661, 0.1661, 0.53], ["Ga", 0.3338, 0.5001, 0.5288], ["Ga", 0.5017, 0.8344, 0.5297], ["Ga", 0.5002, 0.3323, 0.5297], ["Ga", 0.6669, 0.6674, 0.5287], ["Ga", 0.8335, 0.0015, 0.53], ["Ga", 0.6682, 0.1678, 0.5303], ["Ga", 0.8314, 0.4991, 0.5299], ["Ga", 0.9982, 0.8337, 0.5286], ["Ga", 0.9989, 0.3329, 0.5294], ["N", 0.0, 0.5, 0.5162], ["N", 0.1667, 0.8333, 0.5162], ["N", 0.0, 0.0, 0.5162], ["N", 0.1667, 0.3333, 0.5162], ["N", 0.3333, 0.6667, 0.5162], ["N", 0.3333, 0.1667, 0.5162], ["N", 0.5, 0.5, 0.5162], ["N", 0.6667, 0.8333, 0.5162], ["N", 0.5, 0.0, 0.5162], ["N", 0.6667, 0.3333, 0.5162], ["N", 0.8333, 0.6667, 0.5162], ["N", 0.8333, 0.1667, 0.5162], ["Ga", 0.0, 0.5, 0.4755], ["Ga", 0.1667, 0.8333, 0.4755], ["Ga", 0.0, 0.0, 0.4755], ["Ga", 0.1667, 0.3333, 0.4755], ["Ga", 0.3333, 0.6667, 0.4755], ["Ga", 0.3333, 0.1667, 0.4755], ["Ga", 0.5, 0.5, 0.4755], ["Ga", 0.6667, 0.8333, 0.4755], ["Ga", 0.5, 0.0, 0.4755], ["Ga", 0.6667, 0.3333, 0.4755], ["Ga", 0.8333, 0.6667, 0.4755], ["Ga", 0.8333, 0.1667, 0.4755], ["N", 0.1667, 0.6667, 0.4622], ["N", 0.3333, 1.0, 0.4622], ["N", 0.1667, 0.1667, 0.4622], ["N", 0.3333, 0.5, 0.4622], ["N", 0.5, 0.8333, 0.4622], ["N", 0.5, 0.3333, 0.4622], ["N", 0.6667, 0.6667, 0.4622], ["N", 0.8333, 1.0, 0.4622], ["N", 0.6667, 0.1667, 0.4622], ["N", 0.8333, 0.5, 0.4622], ["N", 0.0, 0.8333, 0.4622], ["N", 1.0, 0.3333, 0.4622], ["Ga", 0.1667, 0.6667, 0.4215], ["Ga", 0.3333, 1.0, 0.4215], ["Ga", 0.1667, 0.1667, 0.4215], ["Ga", 0.3333, 0.5, 0.4215], ["Ga", 0.5, 0.8333, 0.4215], ["Ga", 0.5, 0.3333, 0.4215], ["Ga", 0.6667, 0.6667, 0.4215], ["Ga", 0.8333, 1.0, 0.4215], ["Ga", 0.6667, 0.1667, 0.4215], ["Ga", 0.8333, 0.5, 0.4215], ["Ga", 0.0, 0.8333, 0.4215], ["Ga", 1.0, 0.3333, 0.4215], ["N", 0.0, 0.5, 0.4082], ["N", 0.1667, 0.8333, 0.4082], ["N", 0.0, 0.0, 0.4082], ["N", 0.1667, 0.3333, 0.4082], ["N", 0.3333, 0.6667, 0.4082], ["N", 0.3333, 0.1667, 0.4082], ["N", 0.5, 0.5, 0.4082], ["N", 0.6667, 0.8333, 0.4082], ["N", 0.5, 0.0, 0.4082], ["N", 0.6667, 0.3333, 0.4082], ["N", 0.8333, 0.6667, 0.4082], ["N", 0.8333, 0.1667, 0.4082], ["Ga", 0.0, 0.5, 0.3675], ["Ga", 0.1667, 0.8333, 0.3675], ["Ga", 0.0, 0.0, 0.3675], ["Ga", 0.1667, 0.3333, 0.3675], ["Ga", 0.3333, 0.6667, 0.3675], ["Ga", 0.3333, 0.1667, 0.3675], ["Ga", 0.5, 0.5, 0.3675], ["Ga", 0.6667, 0.8333, 0.3675], ["Ga", 0.5, 0.0, 0.3675], ["Ga", 0.6667, 0.3333, 0.3675], ["Ga", 0.8333, 0.6667, 0.3675], ["Ga", 0.8333, 0.1667, 0.3675], ["N", 0.1667, 0.6667, 0.3542], ["N", 0.3333, 1.0, 0.3542], ["N", 0.1667, 0.1667, 0.3542], ["N", 0.3333, 0.5, 0.3542], ["N", 0.5, 0.8333, 0.3542], ["N", 0.5, 0.3333, 0.3542], ["N", 0.6667, 0.6667, 0.3542], ["N", 0.8333, 1.0, 0.3542], ["N", 0.6667, 0.1667, 0.3542], ["N", 0.8333, 0.5, 0.3542], ["N", 0.0, 0.8333, 0.3542], ["N", 1.0, 0.3333, 0.3542], ["H", 0.3333, 1.0, 0.333], ["H", 0.1667, 0.1667, 0.333], ["H", 0.3333, 0.5, 0.333], ["H", 0.5, 0.8333, 0.333], ["H", 0.6667, 0.6667, 0.333], ["H", 0.6667, 0.1667, 0.333], ["H", 0.8333, 0.5, 0.333], ["H", 0.0, 0.8333, 0.333], ["H", 1.0, 0.3333, 0.333], ["Ga", 0.9901, 0.4881, 0.9968], ["Ga", 0.1716, 0.8345, 0.999], ["Ga", 0.002, 0.9995, 0.9999], ["Ga", 0.1699, 0.3354, 0.0011], ["Ga", 0.3318, 0.6623, 0.0], ["Ga", 0.3338, 0.1685, 0.0018], ["Ga", 0.4973, 0.4992, 0.003], ["Ga", 0.6662, 0.8293, 0.9996], ["Ga", 0.5046, 0.9995, 0.0006], ["Ga", 0.6656, 0.3339, 0.0009], ["Ga", 0.8318, 0.6678, 0.9992], ["Ga", 0.8392, 0.1654, 0.9999], ["N", 0.1604, 0.6599, 0.0108], ["N", 0.3383, 0.0017, 0.0133], ["N", 0.1661, 0.1663, 0.0136], ["N", 0.3322, 0.5005, 0.0158], ["N", 0.4995, 0.8308, 0.0128], ["N", 0.5002, 0.3335, 0.015], ["N", 0.6669, 0.6657, 0.0141], ["N", 0.8334, 0.996, 0.013], ["N", 0.6713, 0.168, 0.0127], ["N", 0.8331, 0.5019, 0.0121], ["N", 0.0029, 0.8315, 0.0125], ["N", 0.0021, 0.333, 0.0137], ["Ga", 0.1651, 0.6648, 0.0528], ["Ga", 0.3341, 0.0001, 0.054], ["Ga", 0.1664, 0.167, 0.0541], ["Ga", 0.3329, 0.5001, 0.0551], ["Ga", 0.5, 0.8324, 0.0538], ["Ga", 0.5002, 0.3336, 0.0548], ["Ga", 0.6671, 0.6669, 0.0543], ["Ga", 0.8335, 0.9995, 0.0537], ["Ga", 0.6678, 0.1671, 0.0538], ["Ga", 0.8341, 0.5009, 0.0533], ["Ga", 0.0004, 0.8329, 0.0534], ["Ga", 0.0006, 0.334, 0.0538], ["N", 0.0, 0.5, 0.0673], ["N", 0.1667, 0.8333, 0.0673], ["N", 0.0, 0.0, 0.0673], ["N", 0.1667, 0.3333, 0.0673], ["N", 0.3333, 0.6667, 0.0673], ["N", 0.3333, 0.1667, 0.0673], ["N", 0.5, 0.5, 0.0673], ["N", 0.6667, 0.8333, 0.0673], ["N", 0.5, 0.0, 0.0673], ["N", 0.6667, 0.3333, 0.0673], ["N", 0.8333, 0.6667, 0.0673], ["N", 0.8333, 0.1667, 0.0673], ["Ga", 0.0, 0.5, 0.108], ["Ga", 0.1667, 0.8333, 0.108], ["Ga", 0.0, 0.0, 0.108], ["Ga", 0.1667, 0.3333, 0.108], ["Ga", 0.3333, 0.6667, 0.108], ["Ga", 0.3333, 0.1667, 0.108], ["Ga", 0.5, 0.5, 0.108], ["Ga", 0.6667, 0.8333, 0.108], ["Ga", 0.5, 0.0, 0.108], ["Ga", 0.6667, 0.3333, 0.108], ["Ga", 0.8333, 0.6667, 0.108], ["Ga", 0.8333, 0.1667, 0.108], ["N", 0.1667, 0.6667, 0.1214], ["N", 0.3333, 1.0, 0.1214], ["N", 0.1667, 0.1667, 0.1214], ["N", 0.3333, 0.5, 0.1214], ["N", 0.5, 0.8333, 0.1214], ["N", 0.5, 0.3333, 0.1214], ["N", 0.6667, 0.6667, 0.1214], ["N", 0.8333, 1.0, 0.1214], ["N", 0.6667, 0.1667, 0.1214], ["N", 0.8333, 0.5, 0.1214], ["N", 0.0, 0.8333, 0.1214], ["N", 1.0, 0.3333, 0.1214], ["Ga", 0.1667, 0.6667, 0.1621], ["Ga", 0.3333, 1.0, 0.1621], ["Ga", 0.1667, 0.1667, 0.1621], ["Ga", 0.3333, 0.5, 0.1621], ["Ga", 0.5, 0.8333, 0.1621], ["Ga", 0.5, 0.3333, 0.1621], ["Ga", 0.6667, 0.6667, 0.1621], ["Ga", 0.8333, 1.0, 0.1621], ["Ga", 0.6667, 0.1667, 0.1621], ["Ga", 0.8333, 0.5, 0.1621], ["Ga", 0.0, 0.8333, 0.1621], ["Ga", 1.0, 0.3333, 0.1621], ["N", 0.0, 0.5, 0.1754], ["N", 0.1667, 0.8333, 0.1754], ["N", 0.0, 0.0, 0.1754], ["N", 0.1667, 0.3333, 0.1754], ["N", 0.3333, 0.6667, 0.1754], ["N", 0.3333, 0.1667, 0.1754], ["N", 0.5, 0.5, 0.1754], ["N", 0.6667, 0.8333, 0.1754], ["N", 0.5, 0.0, 0.1754], ["N", 0.6667, 0.3333, 0.1754], ["N", 0.8333, 0.6667, 0.1754], ["N", 0.8333, 0.1667, 0.1754], ["Ga", 0.0, 0.5, 0.2161], ["Ga", 0.1667, 0.8333, 0.2161], ["Ga", 0.0, 0.0, 0.2161], ["Ga", 0.1667, 0.3333, 0.2161], ["Ga", 0.3333, 0.6667, 0.2161], ["Ga", 0.3333, 0.1667, 0.2161], ["Ga", 0.5, 0.5, 0.2161], ["Ga", 0.6667, 0.8333, 0.2161], ["Ga", 0.5, 0.0, 0.2161], ["Ga", 0.6667, 0.3333, 0.2161], ["Ga", 0.8333, 0.6667, 0.2161], ["Ga", 0.8333, 0.1667, 0.2161], ["N", 0.1667, 0.6667, 0.2294], ["N", 0.3333, 1.0, 0.2294], ["N", 0.1667, 0.1667, 0.2294], ["N", 0.3333, 0.5, 0.2294], ["N", 0.5, 0.8333, 0.2294], ["N", 0.5, 0.3333, 0.2294], ["N", 0.6667, 0.6667, 0.2294], ["N", 0.8333, 1.0, 0.2294], ["N", 0.6667, 0.1667, 0.2294], ["N", 0.8333, 0.5, 0.2294], ["N", 0.0, 0.8333, 0.2294], ["N", 1.0, 0.3333, 0.2294], ["H", 0.3333, 1.0, 0.2506], ["H", 0.1667, 0.1667, 0.2506], ["H", 0.3333, 0.5, 0.2506], ["H", 0.5, 0.8333, 0.2506], ["H", 0.6667, 0.6667, 0.2506], ["H", 0.6667, 0.1667, 0.2506], ["H", 0.8333, 0.5, 0.2506], ["H", 0.0, 0.8333, 0.2506], ["H", 1.0, 0.3333, 0.2506], ["O", 0.1956, 0.6192, 0.6665], ["O", 0.3547, 0.6608, 0.83], ["O", 0.6169, 0.3229, 0.9636], ["O", 0.0043, 0.5337, 0.621], ["O", 0.6742, 0.5157, 0.8753], ["O", 0.3506, 0.4973, 0.9216], ["P", 0.3275, 0.7864, 0.8394], ["O", 0.8841, 0.4869, 0.8675], ["O", 0.4661, 0.4995, 0.9655], ["P", 0.308, 0.5267, 0.8498], ["P", 0.8913, 0.2784, 0.9437], ["O", 0.4881, 0.026, 0.6214], ["Hf", 0.9134, 0.908, 0.7013], ["O", 0.5935, 0.343, 0.6217], ["O", 0.9909, 0.5221, 0.7402], ["O", 0.4266, 0.784, 0.6682], ["P", 0.8363, 0.8216, 0.6322], ["O", 0.6676, 0.0562, 0.7876], ["O", 0.7003, 0.8106, 0.7156], ["O", 0.0768, 0.108, 0.9141], ["P", 0.5855, 0.3741, 0.7725], ["O", 0.1097, 0.9027, 0.923], ["O", 0.9309, 0.9685, 0.8278], ["Hf", 0.9328, 0.3703, 0.8435], ["O", 0.7159, 0.6739, 0.7552], ["O", 0.6408, 0.5089, 0.6611], ["O", 0.1807, 0.7463, 0.8378], ["O", 0.1091, 0.2132, 0.6596], ["O", 0.2002, 0.3745, 0.9635], ["P", 0.0004, 0.3924, 0.7365], ["O", 0.0482, 0.6565, 0.9416], ["O", 0.6553, 0.4779, 0.7992], ["O", 0.4923, 0.3424, 0.9223], ["O", 0.3755, 0.0733, 0.6649], ["O", 0.3485, 0.1995, 0.9635], ["P", 0.8173, 0.5542, 0.8081], ["O", 0.7182, 0.1031, 0.6839], ["O", 0.1693, 0.1596, 0.8433], ["O", 0.8075, 0.6784, 0.9611], ["O", 0.2583, 0.8424, 0.6391], ["O", 0.3729, 0.3177, 0.8737], ["P", 0.4823, 0.2575, 0.9469], ["O", 0.6147, 0.8393, 0.7628], ["P", 0.0547, 0.2676, 0.6376], ["P", 0.7092, 0.4426, 0.6816], ["O", 0.173, 0.3779, 0.6195], ["O", 0.9433, 0.1602, 0.6179], ["O", 0.5276, 0.96, 0.9107], ["Hf", 0.8683, 0.6226, 0.7434], ["O", 0.9745, 0.3067, 0.7647], ["P", 0.7276, 0.0024, 0.7653], ["O", 0.8677, 0.0212, 0.7662], ["P", 0.3205, 0.6622, 0.6924], ["O", 0.4352, 0.9175, 0.8238], ["P", 0.8326, 0.5946, 0.8686], ["P", 0.5329, 0.4214, 0.6375], ["O", 0.295, 0.7285, 0.716], ["P", 0.7479, 0.7514, 0.9432], ["O", 0.9041, 0.6531, 0.7851], ["P", 0.337, 0.501, 0.9526], ["O", 0.46, 0.3806, 0.7622], ["O", 0.8686, 0.8727, 0.9259], ["P", 0.3837, 0.914, 0.8927], ["O", 0.8328, 0.4495, 0.6605], ["Hf", 0.3291, 0.4288, 0.7359], ["O", 0.1634, 0.4744, 0.8603], ["O", 0.2782, 0.0607, 0.6176], ["O", 0.5216, 0.5274, 0.6188], ["P", 0.305, 0.7321, 0.6466], ["P", 0.0909, 0.3349, 0.7881], ["P", 0.7966, 0.1267, 0.7096], ["O", 0.1025, 0.9976, 0.6855], ["P", 0.0296, 0.9855, 0.9315], ["O", 0.9767, 0.9427, 0.6212], ["O", 0.7014, 0.0629, 0.7365], ["O", 0.3907, 0.3217, 0.6487], ["O", 0.3404, 0.6374, 0.9621], ["O", 0.5513, 0.2295, 0.783], ["O", 0.7238, 0.1876, 0.9299], ["O", 0.828, 0.6333, 0.835], ["O", 0.8749, 0.293, 0.7173], ["O", 0.9778, 0.3275, 0.919], ["O", 0.335, 0.6806, 0.6202], ["O", 0.9663, 0.2039, 0.8464], ["Hf", 0.5721, 0.1229, 0.8149], ["O", 0.4128, 0.233, 0.8272], ["O", 0.3898, 0.8099, 0.8713], ["O", 0.7954, 0.5576, 0.7016], ["O", 0.8316, 0.8189, 0.6634], ["O", 0.7996, 0.2986, 0.6165], ["O", 0.9137, 0.0902, 0.7095], ["O", 0.2417, 0.8779, 0.9628], ["O", 0.6476, 0.6587, 0.9212], ["O", 0.7133, 0.8364, 0.6204], ["O", 0.3218, 0.4129, 0.8309], ["O", 0.38, 0.0306, 0.8796], ["O", 0.0649, 0.1943, 0.8001], ["O", 0.7274, 0.2151, 0.8389], ["P", 0.0178, 0.118, 0.8313], ["O", 0.1344, 0.4121, 0.7242], ["P", 0.1545, 0.8018, 0.9367], ["O", 0.827, 0.6856, 0.6204], ["O", 0.4828, 0.6225, 0.7395], ["O", 0.4716, 0.1191, 0.9334], ["O", 0.6054, 0.3, 0.6888], ["O", 0.2289, 0.4021, 0.7731], ["P", 0.3604, 0.0141, 0.6366], ["Hf", 0.5059, 0.4944, 0.897], ["Hf", 0.2616, 0.1752, 0.678], ["O", 0.3089, 0.2781, 0.712], ["O", 0.9628, 0.8076, 0.7273], ["O", 0.5596, 0.9939, 0.9631], ["O", 0.9215, 0.7236, 0.8835], ["O", 0.7013, 0.4219, 0.7512], ["O", 0.0725, 0.4219, 0.8095], ["O", 0.8581, 0.4443, 0.8119], ["P", 0.8983, 0.4053, 0.6378], ["O", 0.4296, 0.5808, 0.8699], ["O", 0.8893, 0.3858, 0.9644], ["O", 0.8832, 0.1602, 0.9626], ["O", 0.6843, 0.8199, 0.9614], ["P", 0.3281, 0.2759, 0.8441], ["P", 0.5777, 0.0662, 0.9357], ["P", 0.6344, 0.7357, 0.7426], ["O", 0.2682, 0.8149, 0.9138], ["O", 0.3524, 0.5461, 0.6933], ["O", 0.9809, 0.3429, 0.6532], ["O", 0.0432, 0.9968, 0.9633]]}, "structure_after_r2scan": {"lattice_angstrom": [[9.567, 5.524, 0.0], [-9.567, 5.524, 0.0], [0.0, 0.0, 48.078]], "sites_fractional": [["Ga", 0.9995, 0.5047, 0.5823], ["Ga", 0.1671, 0.8376, 0.5774], ["Ga", 0.9966, 0.0025, 0.5853], ["Ga", 0.1688, 0.3395, 0.5825], ["Ga", 0.3357, 0.6692, 0.5823], ["Ga", 0.3312, 0.1612, 0.5829], ["Ga", 0.5028, 0.5022, 0.5815], ["Ga", 0.6733, 0.8355, 0.5838], ["Ga", 0.5033, 0.0037, 0.5833], ["Ga", 0.6677, 0.3327, 0.5875], ["Ga", 0.832, 0.6683, 0.583], ["Ga", 0.842, 0.1768, 0.5866], ["N", 0.1685, 0.6701, 0.5699], ["N", 0.337, 0.9992, 0.5682], ["N", 0.1658, 0.1676, 0.5717], ["N", 0.3358, 0.5042, 0.5697], ["N", 0.5047, 0.8366, 0.5715], ["N", 0.4968, 0.3295, 0.5703], ["N", 0.6679, 0.669, 0.5688], ["N", 0.8345, 0.0059, 0.5704], ["N", 0.6693, 0.1684, 0.5715], ["N", 0.8295, 0.5005, 0.5709], ["N", 0.0004, 0.836, 0.5695], ["N", 0.0024, 0.3402, 0.5698], ["Ga", 0.1666, 0.6658, 0.5287], ["Ga", 0.3353, 0.0011, 0.5281], ["Ga", 0.166, 0.1662, 0.5302], ["Ga", 0.3337, 0.5001, 0.5292], ["Ga", 0.5019, 0.8347, 0.53], ["Ga", 0.5002, 0.3326, 0.5299], ["Ga", 0.667, 0.6675, 0.529], ["Ga", 0.8335, 0.0014, 0.5302], ["Ga", 0.6682, 0.1679, 0.5306], ["Ga", 0.8313, 0.4993, 0.5301], ["Ga", 0.9984, 0.8337, 0.5289], ["Ga", 0.9991, 0.333, 0.5296], ["N", 0.0, 0.5, 0.5162], ["N", 0.1667, 0.8333, 0.5162], ["N", 0.0, 0.0, 0.5162], ["N", 0.1667, 0.3333, 0.5162], ["N", 0.3333, 0.6667, 0.5162], ["N", 0.3333, 0.1667, 0.5162], ["N", 0.5, 0.5, 0.5162], ["N", 0.6667, 0.8333, 0.5162], ["N", 0.5, 0.0, 0.5162], ["N", 0.6667, 0.3333, 0.5162], ["N", 0.8333, 0.6667, 0.5162], ["N", 0.8333, 0.1667, 0.5162], ["Ga", 0.0, 0.5, 0.4755], ["Ga", 0.1667, 0.8333, 0.4755], ["Ga", 0.0, 0.0, 0.4755], ["Ga", 0.1667, 0.3333, 0.4755], ["Ga", 0.3333, 0.6667, 0.4755], ["Ga", 0.3333, 0.1667, 0.4755], ["Ga", 0.5, 0.5, 0.4755], ["Ga", 0.6667, 0.8333, 0.4755], ["Ga", 0.5, 0.0, 0.4755], ["Ga", 0.6667, 0.3333, 0.4755], ["Ga", 0.8333, 0.6667, 0.4755], ["Ga", 0.8333, 0.1667, 0.4755], ["N", 0.1667, 0.6667, 0.4622], ["N", 0.3333, 1.0, 0.4622], ["N", 0.1667, 0.1667, 0.4622], ["N", 0.3333, 0.5, 0.4622], ["N", 0.5, 0.8333, 0.4622], ["N", 0.5, 0.3333, 0.4622], ["N", 0.6667, 0.6667, 0.4622], ["N", 0.8333, 1.0, 0.4622], ["N", 0.6667, 0.1667, 0.4622], ["N", 0.8333, 0.5, 0.4622], ["N", 0.0, 0.8333, 0.4622], ["N", 1.0, 0.3333, 0.4622], ["Ga", 0.1667, 0.6667, 0.4215], ["Ga", 0.3333, 1.0, 0.4215], ["Ga", 0.1667, 0.1667, 0.4215], ["Ga", 0.3333, 0.5, 0.4215], ["Ga", 0.5, 0.8333, 0.4215], ["Ga", 0.5, 0.3333, 0.4215], ["Ga", 0.6667, 0.6667, 0.4215], ["Ga", 0.8333, 1.0, 0.4215], ["Ga", 0.6667, 0.1667, 0.4215], ["Ga", 0.8333, 0.5, 0.4215], ["Ga", 0.0, 0.8333, 0.4215], ["Ga", 1.0, 0.3333, 0.4215], ["N", 0.0, 0.5, 0.4082], ["N", 0.1667, 0.8333, 0.4082], ["N", 0.0, 0.0, 0.4082], ["N", 0.1667, 0.3333, 0.4082], ["N", 0.3333, 0.6667, 0.4082], ["N", 0.3333, 0.1667, 0.4082], ["N", 0.5, 0.5, 0.4082], ["N", 0.6667, 0.8333, 0.4082], ["N", 0.5, 0.0, 0.4082], ["N", 0.6667, 0.3333, 0.4082], ["N", 0.8333, 0.6667, 0.4082], ["N", 0.8333, 0.1667, 0.4082], ["Ga", 0.0, 0.5, 0.3675], ["Ga", 0.1667, 0.8333, 0.3675], ["Ga", 0.0, 0.0, 0.3675], ["Ga", 0.1667, 0.3333, 0.3675], ["Ga", 0.3333, 0.6667, 0.3675], ["Ga", 0.3333, 0.1667, 0.3675], ["Ga", 0.5, 0.5, 0.3675], ["Ga", 0.6667, 0.8333, 0.3675], ["Ga", 0.5, 0.0, 0.3675], ["Ga", 0.6667, 0.3333, 0.3675], ["Ga", 0.8333, 0.6667, 0.3675], ["Ga", 0.8333, 0.1667, 0.3675], ["N", 0.1667, 0.6667, 0.3542], ["N", 0.3333, 1.0, 0.3542], ["N", 0.1667, 0.1667, 0.3542], ["N", 0.3333, 0.5, 0.3542], ["N", 0.5, 0.8333, 0.3542], ["N", 0.5, 0.3333, 0.3542], ["N", 0.6667, 0.6667, 0.3542], ["N", 0.8333, 1.0, 0.3542], ["N", 0.6667, 0.1667, 0.3542], ["N", 0.8333, 0.5, 0.3542], ["N", 0.0, 0.8333, 0.3542], ["N", 1.0, 0.3333, 0.3542], ["H", 0.3333, 1.0, 0.333], ["H", 0.1667, 0.1667, 0.333], ["H", 0.3333, 0.5, 0.333], ["H", 0.5, 0.8333, 0.333], ["H", 0.6667, 0.6667, 0.333], ["H", 0.6667, 0.1667, 0.333], ["H", 0.8333, 0.5, 0.333], ["H", 0.0, 0.8333, 0.333], ["H", 1.0, 0.3333, 0.333], ["Ga", 0.9915, 0.4958, 0.9923], ["Ga", 0.1721, 0.8336, 0.0017], ["Ga", 0.002, 0.9985, 0.0003], ["Ga", 0.1692, 0.336, 0.0007], ["Ga", 0.3317, 0.662, 0.0005], ["Ga", 0.3335, 0.1689, 0.0022], ["Ga", 0.4973, 0.499, 0.003], ["Ga", 0.6664, 0.8303, 0.9998], ["Ga", 0.5027, 0.9979, 0.0015], ["Ga", 0.666, 0.3305, 0.9999], ["Ga", 0.8302, 0.6671, 0.9997], ["Ga", 0.8386, 0.1669, 0.9993], ["N", 0.1629, 0.6604, 0.0121], ["N", 0.3382, 0.0029, 0.014], ["N", 0.1655, 0.1668, 0.0136], ["N", 0.3321, 0.4995, 0.0159], ["N", 0.5, 0.83, 0.0133], ["N", 0.5016, 0.334, 0.0148], ["N", 0.6662, 0.666, 0.0143], ["N", 0.8341, 0.9965, 0.0131], ["N", 0.67, 0.1656, 0.013], ["N", 0.8331, 0.5005, 0.011], ["N", 0.0015, 0.8302, 0.0132], ["N", 0.0022, 0.337, 0.0121], ["Ga", 0.165, 0.6637, 0.0529], ["Ga", 0.3342, 0.0005, 0.0544], ["Ga", 0.1661, 0.1673, 0.0541], ["Ga", 0.3327, 0.4999, 0.055], ["Ga", 0.4999, 0.832, 0.0539], ["Ga", 0.5007, 0.3337, 0.0546], ["Ga", 0.6669, 0.6669, 0.0543], ["Ga", 0.8334, 0.9997, 0.0536], ["Ga", 0.6677, 0.1669, 0.0537], ["Ga", 0.8348, 0.5004, 0.0525], ["Ga", 0.9998, 0.8326, 0.0538], ["Ga", 0.0007, 0.3353, 0.0527], ["N", 0.0, 0.5, 0.0673], ["N", 0.1667, 0.8333, 0.0673], ["N", 0.0, 0.0, 0.0673], ["N", 0.1667, 0.3333, 0.0673], ["N", 0.3333, 0.6667, 0.0673], ["N", 0.3333, 0.1667, 0.0673], ["N", 0.5, 0.5, 0.0673], ["N", 0.6667, 0.8333, 0.0673], ["N", 0.5, 0.0, 0.0673], ["N", 0.6667, 0.3333, 0.0673], ["N", 0.8333, 0.6667, 0.0673], ["N", 0.8333, 0.1667, 0.0673], ["Ga", 0.0, 0.5, 0.108], ["Ga", 0.1667, 0.8333, 0.108], ["Ga", 0.0, 0.0, 0.108], ["Ga", 0.1667, 0.3333, 0.108], ["Ga", 0.3333, 0.6667, 0.108], ["Ga", 0.3333, 0.1667, 0.108], ["Ga", 0.5, 0.5, 0.108], ["Ga", 0.6667, 0.8333, 0.108], ["Ga", 0.5, 0.0, 0.108], ["Ga", 0.6667, 0.3333, 0.108], ["Ga", 0.8333, 0.6667, 0.108], ["Ga", 0.8333, 0.1667, 0.108], ["N", 0.1667, 0.6667, 0.1214], ["N", 0.3333, 1.0, 0.1214], ["N", 0.1667, 0.1667, 0.1214], ["N", 0.3333, 0.5, 0.1214], ["N", 0.5, 0.8333, 0.1214], ["N", 0.5, 0.3333, 0.1214], ["N", 0.6667, 0.6667, 0.1214], ["N", 0.8333, 1.0, 0.1214], ["N", 0.6667, 0.1667, 0.1214], ["N", 0.8333, 0.5, 0.1214], ["N", 0.0, 0.8333, 0.1214], ["N", 1.0, 0.3333, 0.1214], ["Ga", 0.1667, 0.6667, 0.1621], ["Ga", 0.3333, 1.0, 0.1621], ["Ga", 0.1667, 0.1667, 0.1621], ["Ga", 0.3333, 0.5, 0.1621], ["Ga", 0.5, 0.8333, 0.1621], ["Ga", 0.5, 0.3333, 0.1621], ["Ga", 0.6667, 0.6667, 0.1621], ["Ga", 0.8333, 1.0, 0.1621], ["Ga", 0.6667, 0.1667, 0.1621], ["Ga", 0.8333, 0.5, 0.1621], ["Ga", 0.0, 0.8333, 0.1621], ["Ga", 1.0, 0.3333, 0.1621], ["N", 0.0, 0.5, 0.1754], ["N", 0.1667, 0.8333, 0.1754], ["N", 0.0, 0.0, 0.1754], ["N", 0.1667, 0.3333, 0.1754], ["N", 0.3333, 0.6667, 0.1754], ["N", 0.3333, 0.1667, 0.1754], ["N", 0.5, 0.5, 0.1754], ["N", 0.6667, 0.8333, 0.1754], ["N", 0.5, 0.0, 0.1754], ["N", 0.6667, 0.3333, 0.1754], ["N", 0.8333, 0.6667, 0.1754], ["N", 0.8333, 0.1667, 0.1754], ["Ga", 0.0, 0.5, 0.2161], ["Ga", 0.1667, 0.8333, 0.2161], ["Ga", 0.0, 0.0, 0.2161], ["Ga", 0.1667, 0.3333, 0.2161], ["Ga", 0.3333, 0.6667, 0.2161], ["Ga", 0.3333, 0.1667, 0.2161], ["Ga", 0.5, 0.5, 0.2161], ["Ga", 0.6667, 0.8333, 0.2161], ["Ga", 0.5, 0.0, 0.2161], ["Ga", 0.6667, 0.3333, 0.2161], ["Ga", 0.8333, 0.6667, 0.2161], ["Ga", 0.8333, 0.1667, 0.2161], ["N", 0.1667, 0.6667, 0.2294], ["N", 0.3333, 1.0, 0.2294], ["N", 0.1667, 0.1667, 0.2294], ["N", 0.3333, 0.5, 0.2294], ["N", 0.5, 0.8333, 0.2294], ["N", 0.5, 0.3333, 0.2294], ["N", 0.6667, 0.6667, 0.2294], ["N", 0.8333, 1.0, 0.2294], ["N", 0.6667, 0.1667, 0.2294], ["N", 0.8333, 0.5, 0.2294], ["N", 0.0, 0.8333, 0.2294], ["N", 1.0, 0.3333, 0.2294], ["H", 0.3333, 1.0, 0.2506], ["H", 0.1667, 0.1667, 0.2506], ["H", 0.3333, 0.5, 0.2506], ["H", 0.5, 0.8333, 0.2506], ["H", 0.6667, 0.6667, 0.2506], ["H", 0.6667, 0.1667, 0.2506], ["H", 0.8333, 0.5, 0.2506], ["H", 0.0, 0.8333, 0.2506], ["H", 1.0, 0.3333, 0.2506], ["O", 0.1932, 0.6247, 0.6669], ["O", 0.3449, 0.6452, 0.8303], ["O", 0.6023, 0.2993, 0.9635], ["O", 0.0098, 0.5378, 0.6209], ["O", 0.6671, 0.4856, 0.877], ["O", 0.3528, 0.4989, 0.9213], ["P", 0.2878, 0.7469, 0.841], ["O", 0.8545, 0.4298, 0.8656], ["O", 0.4646, 0.4962, 0.9656], ["P", 0.3214, 0.5156, 0.8497], ["P", 0.8642, 0.2473, 0.9432], ["O", 0.4882, 0.0305, 0.6218], ["Hf", 0.9137, 0.9071, 0.7029], ["O", 0.5909, 0.3412, 0.6221], ["O", 0.9816, 0.5157, 0.7397], ["O", 0.4247, 0.7897, 0.6678], ["P", 0.8374, 0.8226, 0.6329], ["O", 0.5628, 0.0088, 0.7833], ["O", 0.7033, 0.8125, 0.7168], ["O", 0.1062, 0.0632, 0.9131], ["P", 0.5688, 0.3689, 0.7724], ["O", 0.0531, 0.8205, 0.9299], ["O", 0.9623, 0.9565, 0.8202], ["Hf", 0.8731, 0.3068, 0.8386], ["O", 0.7137, 0.6726, 0.7566], ["O", 0.6373, 0.5051, 0.6618], ["O", 0.1379, 0.6866, 0.8383], ["O", 0.1016, 0.211, 0.6611], ["O", 0.1999, 0.3719, 0.963], ["P", 0.9988, 0.3901, 0.7365], ["O", 0.0438, 0.6157, 0.9565], ["O", 0.6399, 0.4696, 0.7995], ["O", 0.4818, 0.3344, 0.9233], ["O", 0.3723, 0.0713, 0.6653], ["O", 0.3378, 0.1867, 0.964], ["P", 0.8005, 0.5305, 0.8079], ["O", 0.7516, 0.0742, 0.6863], ["O", 0.1591, 0.1642, 0.8448], ["O", 0.8027, 0.6749, 0.9615], ["O", 0.2568, 0.8445, 0.6378], ["O", 0.3706, 0.306, 0.8739], ["P", 0.469, 0.2417, 0.9466], ["O", 0.6163, 0.8346, 0.7646], ["P", 0.0509, 0.266, 0.6385], ["P", 0.7114, 0.4413, 0.6815], ["O", 0.1718, 0.3735, 0.6203], ["O", 0.9387, 0.1596, 0.6188], ["O", 0.4835, 0.92, 0.9126], ["Hf", 0.8597, 0.6146, 0.7443], ["O", 0.9787, 0.31, 0.7648], ["P", 0.6807, 0.9983, 0.7698], ["O", 0.8154, 0.0579, 0.7837], ["P", 0.3219, 0.6664, 0.6924], ["O", 0.3839, 0.8912, 0.8284], ["P", 0.8221, 0.5514, 0.8691], ["P", 0.5304, 0.4194, 0.638], ["O", 0.2986, 0.7312, 0.7165], ["P", 0.7405, 0.7449, 0.9434], ["O", 0.8941, 0.6341, 0.7862], ["P", 0.337, 0.4994, 0.9524], ["O", 0.4483, 0.3859, 0.7627], ["O", 0.8622, 0.8713, 0.9269], ["P", 0.3312, 0.8586, 0.8965], ["O", 0.8401, 0.4611, 0.6601], ["Hf", 0.3264, 0.4348, 0.7365], ["O", 0.1847, 0.4468, 0.8632], ["O", 0.2781, 0.0649, 0.6178], ["O", 0.5209, 0.5267, 0.6194], ["P", 0.3021, 0.7341, 0.6466], ["P", 0.0925, 0.3384, 0.7887], ["P", 0.8071, 0.1133, 0.7145], ["O", 0.1032, 0.9989, 0.6872], ["P", 0.0264, 0.9528, 0.9328], ["O", 0.9779, 0.9442, 0.6217], ["O", 0.6916, 0.0562, 0.7383], ["O", 0.3884, 0.3208, 0.6494], ["O", 0.3386, 0.6341, 0.9625], ["O", 0.5219, 0.2218, 0.782], ["O", 0.6991, 0.1496, 0.9278], ["O", 0.8179, 0.6001, 0.8363], ["O", 0.8737, 0.2808, 0.7184], ["O", 0.9553, 0.3032, 0.9192], ["O", 0.3327, 0.6801, 0.6206], ["O", 0.9335, 0.1588, 0.8409], ["Hf", 0.5007, 0.0925, 0.8146], ["O", 0.3908, 0.1973, 0.8293], ["O", 0.3429, 0.7643, 0.8738], ["O", 0.79, 0.5539, 0.7022], ["O", 0.8345, 0.8192, 0.664], ["O", 0.8014, 0.3045, 0.6168], ["O", 0.9242, 0.0813, 0.7219], ["O", 0.235, 0.861, 0.9647], ["O", 0.6458, 0.6512, 0.9209], ["O", 0.7141, 0.8371, 0.6211], ["O", 0.3401, 0.4049, 0.8294], ["O", 0.3037, 0.9662, 0.8867], ["O", 0.0835, 0.1987, 0.7977], ["O", 0.6704, 0.1681, 0.835], ["P", 0.0184, 0.1028, 0.8264], ["O", 0.134, 0.416, 0.7238], ["P", 0.1346, 0.7563, 0.9434], ["O", 0.8279, 0.6865, 0.6209], ["O", 0.4835, 0.6256, 0.7387], ["O", 0.4543, 0.105, 0.9317], ["O", 0.6164, 0.2947, 0.6875], ["O", 0.2315, 0.4252, 0.7745], ["P", 0.3592, 0.0169, 0.6367], ["Hf", 0.5049, 0.486, 0.8969], ["Hf", 0.2583, 0.1765, 0.6792], ["O", 0.3058, 0.2818, 0.7125], ["O", 0.958, 0.8016, 0.728], ["O", 0.536, 0.9798, 0.9636], ["O", 0.9228, 0.6712, 0.8851], ["O", 0.6862, 0.4165, 0.7513], ["O", 0.0535, 0.4001, 0.8121], ["O", 0.8244, 0.4073, 0.8089], ["P", 0.9021, 0.4114, 0.6378], ["O", 0.4558, 0.5815, 0.8669], ["O", 0.8575, 0.3482, 0.9651], ["O", 0.8625, 0.1325, 0.9621], ["O", 0.6723, 0.8086, 0.9615], ["P", 0.3201, 0.2643, 0.8447], ["P", 0.5493, 0.0397, 0.9351], ["P", 0.6349, 0.7363, 0.7435], ["O", 0.2266, 0.7479, 0.9188], ["O", 0.3533, 0.5502, 0.6923], ["O", 0.9805, 0.3458, 0.6535], ["O", 0.0413, 0.985, 0.9639]]}, "definitions": "The barrier for holes is the channel's valence edge less the insulator's, and that for electrons is the insulator's conduction edge less the channel's. By our own rule, the glass's valence edge passes over one filled level for every 20 anions, which in oxides usually puts it 0.2 to 0.7 eV under the highest, and with nitrogen can put it further. Its conduction edge passes over up to as many empty levels that are spread over fewer than ten atoms.", "run_times": ["r²SCAN and HSE06 on the channel's crystal (4 atoms): 11 s on 16 vCPUs (Intel Xeon).", "melt, quench and vibrations of the glass with PET-MAD, 6 runs (102 atoms): 901 to 1,815 s each on 4 vCPUs (AMD EPYC, Intel Xeon).", "r²SCAN relaxation of the glass in the DFT code, 6 runs (102 atoms): 179 to 1,545 s each on 16 vCPUs (AMD EPYC, Intel Xeon).", "levels of the glass in the DFT code, once with HSE06 and twice with dielectric-dependent PBE0, 6 runs (102 atoms): 426 to 597 s each on 16 vCPUs (Intel Xeon).", "melt and quench of the insulator on the channel with PET-MAD, 10 runs (296 atoms): 1,291 to 1,696 s each on 16 vCPUs (AMD EPYC, Intel Xeon).", "r²SCAN relaxation of the stack in the DFT code, 10 runs (386 atoms): 593 to 1,835 s each on 16 vCPUs (AMD EPYC, Intel Xeon)."]}